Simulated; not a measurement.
{"formula": "GdYO2(OH)2", "space_group": "Pm", "property": "relaxed structure and formation energy", "method": {"name": "r²SCAN", "program": "dft", "known_error": "On oxides and halides in our tests, it missed measured formation enthalpies by 0.07 eV per atom and volumes by 1% on average. Its competing phases and elements may have used any of our builds. Put on one zero, their energies agreed within 0.13 meV per atom in nine of ten, but about one magnetic run in fifty ended in another state."}, "notes": ["The hull is built from a list of measured and predicted phases of these elements, in the same method. Most of those were relaxed by a learned potential and then loosely by DFT, which in a few left the potential's cell as it was.", "In our tests the cohesive energies of 22 transition metals missed by 0.4 eV per atom on average, and a compound carries its elements' errors in proportion.", "The formation energy leaves out zero-point energy, which matters with so much hydrogen.", "A label such as O1 counts that element's sites, in the structure's order.", "Our list of phases has no other structure of this formula, so none was compared.", "Its gap is called direct or indirect in the zone of the magnetic cell, which is twice as large as the crystal's primitive cell and folds its bands.", "The gap in r²SCAN is typically 20 to 30% too narrow, by our tests.", "r²SCAN can choose the wrong magnetic order, or give one to a crystal that really has none."], "values": {"formation_energy_eV_per_atom": -2.822, "energy_above_hull_meV_per_atom": 1, "cohesive_energy_eV_per_atom": 5.84, "band_gap_eV": 4.53, "gap_is_direct": false, "least_direct_gap_eV": 4.6, "density_g_per_cm3": 5.72, "volume_Å3_per_atom": 11.32, "magnetic_order": "antiferromagnetic", "kind_of_order_is_decided_in_this_method": true, "net_moment_μB_per_formula_unit": 0.0, "dimensions_of_bonding": 3, "is_polar": true, "nearest_neighbours_Å": {"O–H": 0.96, "Y–O": 2.27, "Gd–O": 2.29}, "neighbours": {"Gd": "7 O at 2.29 to 2.49 Å", "Y": "7 O at 2.27 to 2.46 Å", "O1": "1 H at 0.96 Å, 1 Gd at 2.41 Å and 2 Y at 2.46 Å", "O2": "2 Y at 2.27 Å and 2 Gd at 2.29 and 2.33 Å", "O3": "2 Y at 2.29 and 2.31 Å and 2 Gd at 2.30 Å", "O4": "1 H at 0.96 Å, 1 Y at 2.36 Å and 2 Gd at 2.49 Å", "H1 and H2": "1 O at 0.96 Å, facing 2 O at 2.44 to 2.47 Å (O–H···O 123 to 124°)"}, "shortest_distances_of_other_pairs_Å": {"Gd–Y": 3.55, "Gd–Gd": 3.67, "Y–Y": 3.67}, "lowest_mixture_of_other_formulas": [{"formula": "GdO(OH)", "space_group": "P2_1/m", "share_of_atoms": 0.5, "formation_energy_eV_per_atom": -2.782, "structure_is_from": "the Materials Project"}, {"formula": "YO(OH)", "space_group": "P2_1/m", "share_of_atoms": 0.5, "formation_energy_eV_per_atom": -2.865, "structure_is_from": "the Materials Project"}], "energy_above_that_mixture_meV_per_atom": 1}, "structure": {"cell": {"a": 4.323, "b": 3.674, "c": 6.025, "beta": 108.84}, "sites": [["Gd", "1a", 0, 0, 0], ["Y", "1b", 0.3354, 0.5, 0.621], ["O", "1a", 0.4221, 0, 0.3767], ["O", "1a", 0.4301, 0, 0.8554], ["O", "1b", 0.8997, 0.5, 0.7577], ["O", "1b", 0.9186, 0.5, 0.2537], ["H", "1a", 0.6519, 0, 0.3964], ["H", "1b", 0.6922, 0.5, 0.2444]], "relaxed_in": "r²SCAN", "before_relaxation": {"source": "a calculated one from the Open Quantum Materials Database", "space_group": "Pm", "cell": {"a": 4.324, "b": 3.618, "c": 5.963, "beta": 109.74}, "sites": [["Gd", "1a", 0, 0, 0], ["Y", "1b", 0.3262, 0.5, 0.6175], ["O", "1a", 0.4183, 0, 0.3748], ["O", "1a", 0.4314, 0, 0.8632], ["O", "1b", 0.8933, 0.5, 0.7516], ["O", "1b", 0.9081, 0.5, 0.2443], ["H", "1a", 0.6538, 0, 0.4057], ["H", "1b", 0.6723, 0.5, 0.2119]]}}, "notes_on_the_results": {"notes": ["DFT reaches this structure both by itself and after a learned potential has taken the relaxation's first steps. No distortion of lower symmetry was looked for, except any that an order of spins or orbitals brings, so the crystal may be unstable against one.", "Through its 7 O, Gd shares edges with 2 Gd and 6 Y, and corners with 2 Gd. Through its 7 O, Y shares edges with 6 Gd and 2 Y, and corners with 2 Y.", "The formation energy is relative to ferromagnetic hcp Gd, hcp Y (ferromagnetic in r²SCAN, unlike the real metal; the moments lower that metal by about 40 meV per Y atom), O₂ molecules and H₂ molecules."]}, "run_times": {"relaxation_and_ground_state": ["The learned potential PET-OMat, first guess at the structure, which DFT may not use (8 atoms): 10 s on 4 vCPUs (AMD EPYC).", "r²SCAN single point, 16 runs (spin-polarised): from 10 s (8 atoms, 72 k-points, light settings) to 35 s (32 atoms, 20 k-points, light settings) on 4 vCPUs (Intel Xeon), summing to 4.2 min.", "r²SCAN single point, 3 runs (spin-polarised): from 7 s (8 atoms, 420 k-points) to 21 s (16 atoms, 210 k-points) on 16 vCPUs, summing to 42 s.", "r²SCAN relaxation, 2 runs (8 atoms, spin-polarised, 6 steps): 26 s (72 k-points) and 27 s (96 k-points) on 4 vCPUs (Intel Xeon).", "r²SCAN single point with band energies, 2 runs (16 atoms, 210 k-points, spin-polarised): 15 s (bands at 21 k-points) and 22 s (bands at 104 k-points) on 16 vCPUs (AMD EPYC).", "Together these used 42 vCPU-minutes."]}}